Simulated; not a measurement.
{"material": "amorphous LuNbO₄ on 4H-SiC", "family": "amorphous insulators on GaN and silicon carbide", "design": {"channel": "4H-SiC", "host": "Nb", "guest": "Lu", "share": 0.5, "nitrogen": 0}, "what": "one periodic stack of amorphous LuNbO₄ and 4H-SiC(0001), with two interfaces", "formula": "Lu15Nb15C120H24O72Si120", "method": "Quenched from the melt with the learned potential PET-MAD, and partly relaxed in r²SCAN with the channel's inner planes held. The barriers use this stack's line-up, HSE06 edges for the channel, and dielectric-dependent PBE0 edges for the vibrating glass. The channel is two mirrored halves, whose backs are capped with hydrogen and face each other across a gap.", "check_against_measurements": {"summary": "Barriers for holes were compared with 18 photoemission values from three groups, mostly of simple oxides on GaN. A change of insulator within one group's values was 0.63 eV off, against 1.03 eV for predicting no change, but among the metal oxides alone it was hardly better than predicting no change. Barriers for electrons failed the same check (1.6 eV off, no better than no change), and oxynitrides, the interface's own dipole and the other properties are unchecked.", "properties": {"barrier for holes": {"bar": "missed, with an error in a change of 0.63 eV, where 0.5 was allowed and predicting no change gives 1.03", "least_change_taken_as_resolved": "0.65 eV"}}, "failed": {"barrier for electrons": "an error in a change of 1.63 eV, against a bar of 0.50 and 1.60 for predicting no change"}}, "known_limit": "Against 12 measured cases on GaN and SiC, ten of this method's conduction edges were within about 0.8 eV, as often high as low. MgO's was about 3 eV too low, and that of an oxide of Al and Ti 1.5 eV too high. So a change in the barrier for electrons between insulators was no better than predicting none.", "caveats": ["By our own rule, a cell is partly crystallised if its cations' strongest Bragg peak is over half a perfect crystal's. Glassy ones have 0.15 to 0.4 of it, and some lie between.", "The hybrid's gaps of these glasses can miss those of real films by about 2 eV either way. Silica's is 9.9 eV against a measured 8.9 (Afanas'ev and Stesmans, 2000), and MgO's barriers on GaN are 2.3 eV for holes and 0.1 for electrons, against a measured 1.2 and 2.8 (Supardan and colleagues, 2019)."], "quench_ps": 13.8, "partly_crystallised": false, "strongest_bragg_peak_of_the_cations": 0.368, "barriers_ev": {"electrons": 0.089, "holes": 2.18}, "r2scan_gap_at_one_k_point_ev": 2.007, "largest_force_left_ev_angstrom": 0.741, "structure_from_learned_potential": {"lattice_angstrom": [[9.228, 5.328, 0.0], [-9.228, 5.328, 0.0], [0.0, 0.0, 44.358]], "sites_fractional": [["Si", 0.0009, 0.5025, 0.6183], ["Si", 0.1714, 0.84, 0.6148], ["Si", 0.0004, 0.9986, 0.6181], ["Si", 0.1685, 0.3376, 0.6184], ["Si", 0.3357, 0.672, 0.6184], ["Si", 0.3358, 0.1742, 0.618], ["Si", 0.5024, 0.5034, 0.6184], ["Si", 0.6661, 0.8342, 0.6175], ["Si", 0.5041, 0.0061, 0.6177], ["Si", 0.6701, 0.3389, 0.6188], ["Si", 0.8402, 0.6701, 0.6171], ["Si", 0.8327, 0.1674, 0.6175], ["C", 0.1694, 0.6696, 0.6036], ["C", 0.3383, 0.0085, 0.6032], ["C", 0.1662, 0.169, 0.6046], ["C", 0.3356, 0.504, 0.6043], ["C", 0.5012, 0.8363, 0.6035], ["C", 0.5021, 0.3378, 0.6039], ["C", 0.6697, 0.6685, 0.6043], ["C", 0.8342, 0.0005, 0.6043], ["C", 0.6698, 0.1718, 0.6037], ["C", 0.836, 0.5029, 0.6033], ["C", 0.0023, 0.8361, 0.6022], ["C", 0.0013, 0.3343, 0.6043], ["Si", 0.1671, 0.6667, 0.561], ["Si", 0.3346, 0.0022, 0.5608], ["Si", 0.1664, 0.167, 0.5614], ["Si", 0.3337, 0.5007, 0.5614], ["Si", 0.4999, 0.8336, 0.5611], ["Si", 0.5003, 0.3341, 0.5613], ["Si", 0.6669, 0.6665, 0.5613], ["Si", 0.8333, 0.9999, 0.5613], ["Si", 0.6672, 0.1678, 0.5612], ["Si", 0.8337, 0.5003, 0.5611], ["Si", 1.0, 0.8336, 0.5604], ["Si", 0.0001, 0.3334, 0.5614], ["C", 0.1667, 0.5, 0.547], ["C", 0.3333, 0.8333, 0.547], ["C", 0.1667, 1.0, 0.547], ["C", 0.3333, 0.3333, 0.547], ["C", 0.5, 0.6667, 0.547], ["C", 0.5, 0.1667, 0.547], ["C", 0.6667, 0.5, 0.547], ["C", 0.8333, 0.8333, 0.547], ["C", 0.6667, 1.0, 0.547], ["C", 0.8333, 0.3333, 0.547], ["C", 0.0, 0.6667, 0.547], ["C", 0.0, 0.1667, 0.547], ["Si", 0.1667, 0.5, 0.5043], ["Si", 0.3333, 0.8333, 0.5043], ["Si", 0.1667, 1.0, 0.5043], ["Si", 0.3333, 0.3333, 0.5043], ["Si", 0.5, 0.6667, 0.5043], ["Si", 0.5, 0.1667, 0.5043], ["Si", 0.6667, 0.5, 0.5043], ["Si", 0.8333, 0.8333, 0.5043], ["Si", 0.6667, 1.0, 0.5043], ["Si", 0.8333, 0.3333, 0.5043], ["Si", 0.0, 0.6667, 0.5043], ["Si", 0.0, 0.1667, 0.5043], ["C", 0.1667, 0.6667, 0.4901], ["C", 0.3333, 0.0, 0.4901], ["C", 0.1667, 0.1667, 0.4901], ["C", 0.3333, 0.5, 0.4901], ["C", 0.5, 0.8333, 0.4901], ["C", 0.5, 0.3333, 0.4901], ["C", 0.6667, 0.6667, 0.4901], ["C", 0.8333, 0.0, 0.4901], ["C", 0.6667, 0.1667, 0.4901], ["C", 0.8333, 0.5, 0.4901], ["C", 0.0, 0.8333, 0.4901], ["C", 0.0, 0.3333, 0.4901], ["Si", 0.1667, 0.6667, 0.4475], ["Si", 0.3333, 0.0, 0.4475], ["Si", 0.1667, 0.1667, 0.4475], ["Si", 0.3333, 0.5, 0.4475], ["Si", 0.5, 0.8333, 0.4475], ["Si", 0.5, 0.3333, 0.4475], ["Si", 0.6667, 0.6667, 0.4475], ["Si", 0.8333, 0.0, 0.4475], ["Si", 0.6667, 0.1667, 0.4475], ["Si", 0.8333, 0.5, 0.4475], ["Si", 0.0, 0.8333, 0.4475], ["Si", 0.0, 0.3333, 0.4475], ["C", 1.0, 0.5, 0.4334], ["C", 0.1667, 0.8333, 0.4334], ["C", 0.0, 0.0, 0.4334], ["C", 0.1667, 0.3333, 0.4334], ["C", 0.3333, 0.6667, 0.4334], ["C", 0.3333, 0.1667, 0.4334], ["C", 0.5, 0.5, 0.4334], ["C", 0.6667, 0.8333, 0.4334], ["C", 0.5, 1.0, 0.4334], ["C", 0.6667, 0.3333, 0.4334], ["C", 0.8333, 0.6667, 0.4334], ["C", 0.8333, 0.1667, 0.4334], ["Si", 1.0, 0.5, 0.3907], ["Si", 0.1667, 0.8333, 0.3907], ["Si", 0.0, 0.0, 0.3907], ["Si", 0.1667, 0.3333, 0.3907], ["Si", 0.3333, 0.6667, 0.3907], ["Si", 0.3333, 0.1667, 0.3907], ["Si", 0.5, 0.5, 0.3907], ["Si", 0.6667, 0.8333, 0.3907], ["Si", 0.5, 1.0, 0.3907], ["Si", 0.6667, 0.3333, 0.3907], ["Si", 0.8333, 0.6667, 0.3907], ["Si", 0.8333, 0.1667, 0.3907], ["C", 0.1667, 0.6667, 0.3765], ["C", 0.3333, 0.0, 0.3765], ["C", 0.1667, 0.1667, 0.3765], ["C", 0.3333, 0.5, 0.3765], ["C", 0.5, 0.8333, 0.3765], ["C", 0.5, 0.3333, 0.3765], ["C", 0.6667, 0.6667, 0.3765], ["C", 0.8333, 0.0, 0.3765], ["C", 0.6667, 0.1667, 0.3765], ["C", 0.8333, 0.5, 0.3765], ["C", 0.0, 0.8333, 0.3765], ["C", 0.0, 0.3333, 0.3765], ["H", 0.1667, 0.6667, 0.3524], ["H", 0.3333, 0.0, 0.3524], ["H", 0.1667, 0.1667, 0.3524], ["H", 0.3333, 0.5, 0.3524], ["H", 0.5, 0.8333, 0.3524], ["H", 0.5, 0.3333, 0.3524], ["H", 0.6667, 0.6667, 0.3524], ["H", 0.8333, 0.0, 0.3524], ["H", 0.6667, 0.1667, 0.3524], ["H", 0.8333, 0.5, 0.3524], ["H", 0.0, 0.8333, 0.3524], ["H", 0.0, 0.3333, 0.3524], ["Si", 0.9976, 0.4987, 0.0012], ["Si", 0.1636, 0.8319, 0.9995], ["Si", 0.9942, 0.9997, 0.9984], ["Si", 0.1663, 0.3354, 0.9981], ["Si", 0.335, 0.6724, 0.9974], ["Si", 0.3364, 0.1716, 0.998], ["Si", 0.4986, 0.5015, 0.0009], ["Si", 0.6656, 0.8336, 0.001], ["Si", 0.498, 0.999, 0.9993], ["Si", 0.6665, 0.3342, 0.001], ["Si", 0.8298, 0.6632, 0.0014], ["Si", 0.8316, 0.1661, 0.0014], ["C", 0.167, 0.6672, 0.0135], ["C", 0.3309, 0.0006, 0.0126], ["C", 0.1654, 0.1663, 0.012], ["C", 0.3323, 0.5036, 0.0128], ["C", 0.4986, 0.8337, 0.0141], ["C", 0.5003, 0.3352, 0.0147], ["C", 0.6654, 0.6669, 0.0145], ["C", 0.832, 0.0005, 0.015], ["C", 0.6647, 0.1664, 0.0138], ["C", 0.832, 0.4988, 0.0154], ["C", 0.9978, 0.8342, 0.0133], ["C", 0.9989, 0.3325, 0.0143], ["Si", 0.1674, 0.667, 0.0564], ["Si", 0.3327, 0.0002, 0.056], ["Si", 0.1664, 0.1665, 0.0557], ["Si", 0.3329, 0.501, 0.0561], ["Si", 0.4992, 0.833, 0.0566], ["Si", 0.4998, 0.3335, 0.0569], ["Si", 0.6663, 0.6666, 0.057], ["Si", 0.8335, 0.0003, 0.0571], ["Si", 0.6661, 0.1664, 0.0568], ["Si", 0.8329, 0.4996, 0.0574], ["Si", 0.0, 0.8341, 0.0565], ["Si", 0.0001, 0.3331, 0.0568], ["C", 0.1667, 0.5, 0.0708], ["C", 0.3333, 0.8333, 0.0708], ["C", 0.1667, 1.0, 0.0708], ["C", 0.3333, 0.3333, 0.0708], ["C", 0.5, 0.6667, 0.0708], ["C", 0.5, 0.1667, 0.0708], ["C", 0.6667, 0.5, 0.0708], ["C", 0.8333, 0.8333, 0.0708], ["C", 0.6667, 1.0, 0.0708], ["C", 0.8333, 0.3333, 0.0708], ["C", 0.0, 0.6667, 0.0708], ["C", 0.0, 0.1667, 0.0708], ["Si", 0.1667, 0.5, 0.1135], ["Si", 0.3333, 0.8333, 0.1135], ["Si", 0.1667, 1.0, 0.1135], ["Si", 0.3333, 0.3333, 0.1135], ["Si", 0.5, 0.6667, 0.1135], ["Si", 0.5, 0.1667, 0.1135], ["Si", 0.6667, 0.5, 0.1135], ["Si", 0.8333, 0.8333, 0.1135], ["Si", 0.6667, 1.0, 0.1135], ["Si", 0.8333, 0.3333, 0.1135], ["Si", 0.0, 0.6667, 0.1135], ["Si", 0.0, 0.1667, 0.1135], ["C", 0.1667, 0.6667, 0.1277], ["C", 0.3333, 0.0, 0.1277], ["C", 0.1667, 0.1667, 0.1277], ["C", 0.3333, 0.5, 0.1277], ["C", 0.5, 0.8333, 0.1277], ["C", 0.5, 0.3333, 0.1277], ["C", 0.6667, 0.6667, 0.1277], ["C", 0.8333, 0.0, 0.1277], ["C", 0.6667, 0.1667, 0.1277], ["C", 0.8333, 0.5, 0.1277], ["C", 0.0, 0.8333, 0.1277], ["C", 0.0, 0.3333, 0.1277], ["Si", 0.1667, 0.6667, 0.1703], ["Si", 0.3333, 0.0, 0.1703], ["Si", 0.1667, 0.1667, 0.1703], ["Si", 0.3333, 0.5, 0.1703], ["Si", 0.5, 0.8333, 0.1703], ["Si", 0.5, 0.3333, 0.1703], ["Si", 0.6667, 0.6667, 0.1703], ["Si", 0.8333, 0.0, 0.1703], ["Si", 0.6667, 0.1667, 0.1703], ["Si", 0.8333, 0.5, 0.1703], ["Si", 0.0, 0.8333, 0.1703], ["Si", 0.0, 0.3333, 0.1703], ["C", 1.0, 0.5, 0.1844], ["C", 0.1667, 0.8333, 0.1844], ["C", 0.0, 0.0, 0.1844], ["C", 0.1667, 0.3333, 0.1844], ["C", 0.3333, 0.6667, 0.1844], ["C", 0.3333, 0.1667, 0.1844], ["C", 0.5, 0.5, 0.1844], ["C", 0.6667, 0.8333, 0.1844], ["C", 0.5, 1.0, 0.1844], ["C", 0.6667, 0.3333, 0.1844], ["C", 0.8333, 0.6667, 0.1844], ["C", 0.8333, 0.1667, 0.1844], ["Si", 1.0, 0.5, 0.227], ["Si", 0.1667, 0.8333, 0.227], ["Si", 0.0, 0.0, 0.227], ["Si", 0.1667, 0.3333, 0.227], ["Si", 0.3333, 0.6667, 0.227], ["Si", 0.3333, 0.1667, 0.227], ["Si", 0.5, 0.5, 0.227], ["Si", 0.6667, 0.8333, 0.227], ["Si", 0.5, 1.0, 0.227], ["Si", 0.6667, 0.3333, 0.227], ["Si", 0.8333, 0.6667, 0.227], ["Si", 0.8333, 0.1667, 0.227], ["C", 0.1667, 0.6667, 0.2413], ["C", 0.3333, 0.0, 0.2413], ["C", 0.1667, 0.1667, 0.2413], ["C", 0.3333, 0.5, 0.2413], ["C", 0.5, 0.8333, 0.2413], ["C", 0.5, 0.3333, 0.2413], ["C", 0.6667, 0.6667, 0.2413], ["C", 0.8333, 0.0, 0.2413], ["C", 0.6667, 0.1667, 0.2413], ["C", 0.8333, 0.5, 0.2413], ["C", 0.0, 0.8333, 0.2413], ["C", 0.0, 0.3333, 0.2413], ["H", 0.1667, 0.6667, 0.2654], ["H", 0.3333, 0.0, 0.2654], ["H", 0.1667, 0.1667, 0.2654], ["H", 0.3333, 0.5, 0.2654], ["H", 0.5, 0.8333, 0.2654], ["H", 0.5, 0.3333, 0.2654], ["H", 0.6667, 0.6667, 0.2654], ["H", 0.8333, 0.0, 0.2654], ["H", 0.6667, 0.1667, 0.2654], ["H", 0.8333, 0.5, 0.2654], ["H", 0.0, 0.8333, 0.2654], ["H", 0.0, 0.3333, 0.2654], ["O", 0.0048, 0.5001, 0.6542], ["O", 0.1852, 0.9918, 0.7028], ["O", 0.1271, 0.3447, 0.8245], ["Nb", 0.8032, 0.5906, 0.8038], ["Nb", 0.514, 0.7105, 0.6854], ["Lu", 0.5224, 0.0447, 0.7627], ["O", 0.9506, 0.7676, 0.9103], ["O", 0.3471, 0.5229, 0.7031], ["O", 0.6232, 0.9327, 0.9155], ["O", 0.4409, 0.532, 0.8434], ["O", 0.7272, 0.1598, 0.7336], ["O", 0.97, 0.3079, 0.7065], ["O", 0.4209, 0.2678, 0.904], ["O", 0.1352, 0.3906, 0.8879], ["O", 0.4973, 0.8456, 0.708], ["O", 0.6978, 0.1875, 0.7984], ["Nb", 0.322, 0.3319, 0.6839], ["Lu", 0.5333, 0.4329, 0.868], ["O", 0.9872, 0.4974, 0.9645], ["O", 0.3453, 0.6975, 0.9599], ["O", 0.9155, 0.7489, 0.7135], ["Lu", 0.5264, 0.2059, 0.8211], ["O", 0.8292, 0.6466, 0.9646], ["Lu", 0.1801, 0.9505, 0.805], ["O", 0.1457, 0.0619, 0.7659], ["Lu", 0.5046, 0.5177, 0.7452], ["Nb", 0.811, 0.1322, 0.697], ["O", 0.7959, 0.4458, 0.7208], ["Lu", 0.1414, 0.5309, 0.6896], ["O", 0.9692, 0.2772, 0.7731], ["Nb", 0.3093, 0.1249, 0.7382], ["O", 0.5013, 0.5079, 0.6563], ["O", 0.1448, 0.8107, 0.962], ["O", 0.1622, 0.3447, 0.9621], ["Nb", 0.8874, 0.3786, 0.7449], ["O", 0.003, 0.7378, 0.7915], ["Nb", 0.5342, 0.3707, 0.9403], ["O", 0.6698, 0.4365, 0.8307], ["O", 0.649, 0.4982, 0.91], ["Nb", 0.8948, 0.2948, 0.8128], ["O", 0.3669, 0.2246, 0.8468], ["O", 0.3504, 0.968, 0.9132], ["Lu", 0.4217, 0.8731, 0.8475], ["O", 0.9976, 0.9769, 0.655], ["O", 0.341, 0.6765, 0.6561], ["Lu", 0.1326, 0.5664, 0.871], ["Lu", 0.705, 0.513, 0.6863], ["O", 0.8588, 0.6811, 0.6543], ["O", 0.2643, 0.6554, 0.828], ["Lu", 0.0289, 0.3621, 0.9313], ["O", 0.6877, 0.5853, 0.7738], ["O", 0.6653, 0.3377, 0.9633], ["O", 0.6506, 0.8225, 0.6547], ["O", 0.0763, 0.5343, 0.7392], ["Nb", 0.7905, 0.9172, 0.8286], ["O", 0.6729, 0.3551, 0.6548], ["O", 0.0381, 0.0077, 0.8285], ["O", 0.6281, 0.6629, 0.7094], ["O", 0.8619, 0.1371, 0.8366], ["O", 0.4842, 0.3657, 0.7103], ["O", 0.8312, 0.1608, 0.9632], ["O", 0.1455, 0.7313, 0.6986], ["O", 0.8233, 0.1522, 0.6546], ["Nb", 0.4304, 0.8515, 0.9287], ["Nb", 0.3301, 0.0819, 0.8828], ["O", 0.2105, 0.8923, 0.854], ["O", 0.3615, 0.5215, 0.7767], ["O", 0.1845, 0.3499, 0.656], ["Lu", 0.9919, 0.856, 0.867], ["O", 0.8062, 0.7304, 0.8318], ["O", 0.4557, 0.0965, 0.7194], ["O", 0.9622, 0.9941, 0.9614], ["Lu", 0.069, 0.7324, 0.7439], ["Lu", 0.9687, 0.0876, 0.7567], ["O", 0.9245, 0.1455, 0.9098], ["O", 0.1784, 0.8581, 0.6512], ["O", 0.4951, 0.9897, 0.9629], ["O", 0.597, 0.8532, 0.8301], ["O", 0.4487, 0.2108, 0.7707], ["Nb", 0.8112, 0.0055, 0.9382], ["O", 0.8683, 0.0129, 0.7117], ["O", 0.505, 0.0933, 0.8626], ["O", 0.8159, 0.9485, 0.786], ["Nb", 0.3034, 0.5104, 0.8165], ["O", 0.8589, 0.4526, 0.7817], ["O", 0.271, 0.9209, 0.7546], ["Nb", 0.9836, 0.6698, 0.9391], ["O", 0.3645, 0.1989, 0.9619], ["O", 0.9443, 0.4486, 0.8386], ["Lu", 0.0495, 0.1775, 0.8664], ["O", 0.4067, 0.9816, 0.8062], ["O", 0.5038, 0.5005, 0.9635], ["Lu", 0.3545, 0.9233, 0.688], ["O", 0.3436, 0.7403, 0.8919], ["O", 0.8485, 0.9389, 0.8704], ["O", 0.2121, 0.2318, 0.718], ["O", 0.1434, 0.0604, 0.8878], ["O", 0.5049, 0.0081, 0.6537], ["Nb", 0.0298, 0.8458, 0.6807], ["O", 0.6727, 0.8423, 0.9645], ["O", 0.0145, 0.5524, 0.9101], ["O", 0.3326, 0.2005, 0.6554]]}, "structure_after_r2scan": {"lattice_angstrom": [[9.228, 5.328, 0.0], [-9.228, 5.328, 0.0], [0.0, 0.0, 44.358]], "sites_fractional": [["Si", 0.0, 0.5009, 0.6198], ["Si", 0.1647, 0.8359, 0.6176], ["Si", 0.9979, 0.0007, 0.6176], ["Si", 0.1701, 0.3355, 0.6185], ["Si", 0.3369, 0.6691, 0.6189], ["Si", 0.3347, 0.1693, 0.6174], ["Si", 0.5016, 0.5001, 0.6184], ["Si", 0.6652, 0.8327, 0.6183], ["Si", 0.502, 0.0017, 0.618], ["Si", 0.6689, 0.3355, 0.6182], ["Si", 0.8366, 0.67, 0.6174], ["Si", 0.831, 0.1657, 0.6174], ["C", 0.1685, 0.6688, 0.6052], ["C", 0.3335, 0.0018, 0.6042], ["C", 0.1662, 0.1674, 0.6043], ["C", 0.3353, 0.5018, 0.6043], ["C", 0.501, 0.8338, 0.6038], ["C", 0.5007, 0.3345, 0.6037], ["C", 0.6674, 0.6672, 0.6044], ["C", 0.8315, 0.9991, 0.604], ["C", 0.6675, 0.1685, 0.6035], ["C", 0.8361, 0.5029, 0.6039], ["C", 0.0003, 0.8363, 0.6031], ["C", 0.0012, 0.3335, 0.6051], ["Si", 0.1671, 0.667, 0.5618], ["Si", 0.3333, 0.0004, 0.5613], ["Si", 0.1664, 0.1667, 0.5613], ["Si", 0.3337, 0.5004, 0.5614], ["Si", 0.5001, 0.8331, 0.5613], ["Si", 0.5001, 0.3336, 0.5612], ["Si", 0.6664, 0.6664, 0.5613], ["Si", 0.8325, 0.9993, 0.5611], ["Si", 0.6668, 0.167, 0.5612], ["Si", 0.8341, 0.5005, 0.5614], ["Si", 0.0, 0.8337, 0.5608], ["Si", 0.0002, 0.3334, 0.5617], ["C", 0.1667, 0.5, 0.547], ["C", 0.3333, 0.8333, 0.547], ["C", 0.1667, 1.0, 0.547], ["C", 0.3333, 0.3333, 0.547], ["C", 0.5, 0.6667, 0.547], ["C", 0.5, 0.1667, 0.547], ["C", 0.6667, 0.5, 0.547], ["C", 0.8333, 0.8333, 0.547], ["C", 0.6667, 1.0, 0.547], ["C", 0.8333, 0.3333, 0.547], ["C", 0.0, 0.6667, 0.547], ["C", 0.0, 0.1667, 0.547], ["Si", 0.1667, 0.5, 0.5043], ["Si", 0.3333, 0.8333, 0.5043], ["Si", 0.1667, 1.0, 0.5043], ["Si", 0.3333, 0.3333, 0.5043], ["Si", 0.5, 0.6667, 0.5043], ["Si", 0.5, 0.1667, 0.5043], ["Si", 0.6667, 0.5, 0.5043], ["Si", 0.8333, 0.8333, 0.5043], ["Si", 0.6667, 1.0, 0.5043], ["Si", 0.8333, 0.3333, 0.5043], ["Si", 0.0, 0.6667, 0.5043], ["Si", 0.0, 0.1667, 0.5043], ["C", 0.1667, 0.6667, 0.4901], ["C", 0.3333, 0.0, 0.4901], ["C", 0.1667, 0.1667, 0.4901], ["C", 0.3333, 0.5, 0.4901], ["C", 0.5, 0.8333, 0.4901], ["C", 0.5, 0.3333, 0.4901], ["C", 0.6667, 0.6667, 0.4901], ["C", 0.8333, 0.0, 0.4901], ["C", 0.6667, 0.1667, 0.4901], ["C", 0.8333, 0.5, 0.4901], ["C", 0.0, 0.8333, 0.4901], ["C", 0.0, 0.3333, 0.4901], ["Si", 0.1667, 0.6667, 0.4475], ["Si", 0.3333, 0.0, 0.4475], ["Si", 0.1667, 0.1667, 0.4475], ["Si", 0.3333, 0.5, 0.4475], ["Si", 0.5, 0.8333, 0.4475], ["Si", 0.5, 0.3333, 0.4475], ["Si", 0.6667, 0.6667, 0.4475], ["Si", 0.8333, 0.0, 0.4475], ["Si", 0.6667, 0.1667, 0.4475], ["Si", 0.8333, 0.5, 0.4475], ["Si", 0.0, 0.8333, 0.4475], ["Si", 0.0, 0.3333, 0.4475], ["C", 1.0, 0.5, 0.4334], ["C", 0.1667, 0.8333, 0.4334], ["C", 0.0, 0.0, 0.4334], ["C", 0.1667, 0.3333, 0.4334], ["C", 0.3333, 0.6667, 0.4334], ["C", 0.3333, 0.1667, 0.4334], ["C", 0.5, 0.5, 0.4334], ["C", 0.6667, 0.8333, 0.4334], ["C", 0.5, 1.0, 0.4334], ["C", 0.6667, 0.3333, 0.4334], ["C", 0.8333, 0.6667, 0.4334], ["C", 0.8333, 0.1667, 0.4334], ["Si", 1.0, 0.5, 0.3907], ["Si", 0.1667, 0.8333, 0.3907], ["Si", 0.0, 0.0, 0.3907], ["Si", 0.1667, 0.3333, 0.3907], ["Si", 0.3333, 0.6667, 0.3907], ["Si", 0.3333, 0.1667, 0.3907], ["Si", 0.5, 0.5, 0.3907], ["Si", 0.6667, 0.8333, 0.3907], ["Si", 0.5, 1.0, 0.3907], ["Si", 0.6667, 0.3333, 0.3907], ["Si", 0.8333, 0.6667, 0.3907], ["Si", 0.8333, 0.1667, 0.3907], ["C", 0.1667, 0.6667, 0.3765], ["C", 0.3333, 0.0, 0.3765], ["C", 0.1667, 0.1667, 0.3765], ["C", 0.3333, 0.5, 0.3765], ["C", 0.5, 0.8333, 0.3765], ["C", 0.5, 0.3333, 0.3765], ["C", 0.6667, 0.6667, 0.3765], ["C", 0.8333, 0.0, 0.3765], ["C", 0.6667, 0.1667, 0.3765], ["C", 0.8333, 0.5, 0.3765], ["C", 0.0, 0.8333, 0.3765], ["C", 0.0, 0.3333, 0.3765], ["H", 0.1667, 0.6667, 0.3524], ["H", 0.3333, 0.0, 0.3524], ["H", 0.1667, 0.1667, 0.3524], ["H", 0.3333, 0.5, 0.3524], ["H", 0.5, 0.8333, 0.3524], ["H", 0.5, 0.3333, 0.3524], ["H", 0.6667, 0.6667, 0.3524], ["H", 0.8333, 0.0, 0.3524], ["H", 0.6667, 0.1667, 0.3524], ["H", 0.8333, 0.5, 0.3524], ["H", 0.0, 0.8333, 0.3524], ["H", 0.0, 0.3333, 0.3524], ["Si", 0.9974, 0.4974, 0.0009], ["Si", 0.1634, 0.83, 0.9996], ["Si", 0.9947, 0.998, 0.9992], ["Si", 0.1656, 0.3337, 0.9981], ["Si", 0.335, 0.6701, 0.9976], ["Si", 0.3357, 0.1692, 0.9979], ["Si", 0.4988, 0.4986, 0.0002], ["Si", 0.6652, 0.8317, 0.0011], ["Si", 0.4979, 0.9967, 0.999], ["Si", 0.6659, 0.3324, 0.0012], ["Si", 0.831, 0.6624, 0.0013], ["Si", 0.8316, 0.1653, 0.0016], ["C", 0.1668, 0.6655, 0.0135], ["C", 0.3312, 0.999, 0.0124], ["C", 0.1656, 0.1654, 0.012], ["C", 0.3327, 0.5014, 0.0125], ["C", 0.4987, 0.8322, 0.0142], ["C", 0.4996, 0.3331, 0.0147], ["C", 0.6655, 0.6649, 0.0141], ["C", 0.8318, 0.9995, 0.015], ["C", 0.6642, 0.1646, 0.0137], ["C", 0.8319, 0.4975, 0.0152], ["C", 0.9981, 0.8328, 0.0136], ["C", 0.9989, 0.3317, 0.0142], ["Si", 0.1673, 0.6665, 0.0563], ["Si", 0.3327, 0.9998, 0.0559], ["Si", 0.1665, 0.1663, 0.0557], ["Si", 0.3331, 0.5006, 0.0559], ["Si", 0.4992, 0.8328, 0.0565], ["Si", 0.4997, 0.3332, 0.0568], ["Si", 0.6662, 0.6661, 0.0568], ["Si", 0.8333, 0.0001, 0.0571], ["Si", 0.6659, 0.166, 0.0567], ["Si", 0.8329, 0.4993, 0.0572], ["Si", 1.0, 0.8337, 0.0565], ["Si", 0.9999, 0.3329, 0.0567], ["C", 0.1667, 0.5, 0.0708], ["C", 0.3333, 0.8333, 0.0708], ["C", 0.1667, 1.0, 0.0708], ["C", 0.3333, 0.3333, 0.0708], ["C", 0.5, 0.6667, 0.0708], ["C", 0.5, 0.1667, 0.0708], ["C", 0.6667, 0.5, 0.0708], ["C", 0.8333, 0.8333, 0.0708], ["C", 0.6667, 1.0, 0.0708], ["C", 0.8333, 0.3333, 0.0708], ["C", 0.0, 0.6667, 0.0708], ["C", 0.0, 0.1667, 0.0708], ["Si", 0.1667, 0.5, 0.1135], ["Si", 0.3333, 0.8333, 0.1135], ["Si", 0.1667, 1.0, 0.1135], ["Si", 0.3333, 0.3333, 0.1135], ["Si", 0.5, 0.6667, 0.1135], ["Si", 0.5, 0.1667, 0.1135], ["Si", 0.6667, 0.5, 0.1135], ["Si", 0.8333, 0.8333, 0.1135], ["Si", 0.6667, 1.0, 0.1135], ["Si", 0.8333, 0.3333, 0.1135], ["Si", 0.0, 0.6667, 0.1135], ["Si", 0.0, 0.1667, 0.1135], ["C", 0.1667, 0.6667, 0.1277], ["C", 0.3333, 0.0, 0.1277], ["C", 0.1667, 0.1667, 0.1277], ["C", 0.3333, 0.5, 0.1277], ["C", 0.5, 0.8333, 0.1277], ["C", 0.5, 0.3333, 0.1277], ["C", 0.6667, 0.6667, 0.1277], ["C", 0.8333, 0.0, 0.1277], ["C", 0.6667, 0.1667, 0.1277], ["C", 0.8333, 0.5, 0.1277], ["C", 0.0, 0.8333, 0.1277], ["C", 0.0, 0.3333, 0.1277], ["Si", 0.1667, 0.6667, 0.1703], ["Si", 0.3333, 0.0, 0.1703], ["Si", 0.1667, 0.1667, 0.1703], ["Si", 0.3333, 0.5, 0.1703], ["Si", 0.5, 0.8333, 0.1703], ["Si", 0.5, 0.3333, 0.1703], ["Si", 0.6667, 0.6667, 0.1703], ["Si", 0.8333, 0.0, 0.1703], ["Si", 0.6667, 0.1667, 0.1703], ["Si", 0.8333, 0.5, 0.1703], ["Si", 0.0, 0.8333, 0.1703], ["Si", 0.0, 0.3333, 0.1703], ["C", 1.0, 0.5, 0.1844], ["C", 0.1667, 0.8333, 0.1844], ["C", 0.0, 0.0, 0.1844], ["C", 0.1667, 0.3333, 0.1844], ["C", 0.3333, 0.6667, 0.1844], ["C", 0.3333, 0.1667, 0.1844], ["C", 0.5, 0.5, 0.1844], ["C", 0.6667, 0.8333, 0.1844], ["C", 0.5, 1.0, 0.1844], ["C", 0.6667, 0.3333, 0.1844], ["C", 0.8333, 0.6667, 0.1844], ["C", 0.8333, 0.1667, 0.1844], ["Si", 1.0, 0.5, 0.227], ["Si", 0.1667, 0.8333, 0.227], ["Si", 0.0, 0.0, 0.227], ["Si", 0.1667, 0.3333, 0.227], ["Si", 0.3333, 0.6667, 0.227], ["Si", 0.3333, 0.1667, 0.227], ["Si", 0.5, 0.5, 0.227], ["Si", 0.6667, 0.8333, 0.227], ["Si", 0.5, 1.0, 0.227], ["Si", 0.6667, 0.3333, 0.227], ["Si", 0.8333, 0.6667, 0.227], ["Si", 0.8333, 0.1667, 0.227], ["C", 0.1667, 0.6667, 0.2413], ["C", 0.3333, 0.0, 0.2413], ["C", 0.1667, 0.1667, 0.2413], ["C", 0.3333, 0.5, 0.2413], ["C", 0.5, 0.8333, 0.2413], ["C", 0.5, 0.3333, 0.2413], ["C", 0.6667, 0.6667, 0.2413], ["C", 0.8333, 0.0, 0.2413], ["C", 0.6667, 0.1667, 0.2413], ["C", 0.8333, 0.5, 0.2413], ["C", 0.0, 0.8333, 0.2413], ["C", 0.0, 0.3333, 0.2413], ["H", 0.1667, 0.6667, 0.2654], ["H", 0.3333, 0.0, 0.2654], ["H", 0.1667, 0.1667, 0.2654], ["H", 0.3333, 0.5, 0.2654], ["H", 0.5, 0.8333, 0.2654], ["H", 0.5, 0.3333, 0.2654], ["H", 0.6667, 0.6667, 0.2654], ["H", 0.8333, 0.0, 0.2654], ["H", 0.6667, 0.1667, 0.2654], ["H", 0.8333, 0.5, 0.2654], ["H", 0.0, 0.8333, 0.2654], ["H", 0.0, 0.3333, 0.2654], ["O", 0.0041, 0.4995, 0.6562], ["O", 0.1659, 0.931, 0.7078], ["O", 0.1334, 0.3196, 0.8231], ["Nb", 0.8209, 0.5642, 0.8031], ["Nb", 0.5171, 0.694, 0.6867], ["Lu", 0.5304, 0.9715, 0.757], ["O", 0.9589, 0.7762, 0.9112], ["O", 0.3517, 0.5022, 0.7041], ["O", 0.6308, 0.9289, 0.9153], ["O", 0.4464, 0.4972, 0.8448], ["O", 0.7535, 0.0987, 0.7266], ["O", 0.0011, 0.2479, 0.7035], ["O", 0.4355, 0.244, 0.9021], ["O", 0.1327, 0.3792, 0.8878], ["O", 0.5142, 0.8278, 0.7125], ["O", 0.7069, 0.1603, 0.7842], ["Nb", 0.3337, 0.319, 0.6837], ["Lu", 0.5551, 0.4055, 0.8658], ["O", 0.9883, 0.4957, 0.964], ["O", 0.3461, 0.6927, 0.9602], ["O", 0.9194, 0.6861, 0.709], ["Lu", 0.5473, 0.1779, 0.8148], ["O", 0.8345, 0.648, 0.9644], ["Lu", 0.1909, 0.9152, 0.804], ["O", 0.1464, 0.0272, 0.7666], ["Lu", 0.5166, 0.4911, 0.7456], ["Nb", 0.8509, 0.0822, 0.6911], ["O", 0.7424, 0.3671, 0.723], ["Lu", 0.1404, 0.4928, 0.6894], ["O", 0.992, 0.2595, 0.7706], ["Nb", 0.3171, 0.0953, 0.7414], ["O", 0.5028, 0.5006, 0.6562], ["O", 0.1442, 0.8086, 0.9622], ["O", 0.1587, 0.3405, 0.962], ["Nb", 0.847, 0.3132, 0.7455], ["O", 0.0184, 0.7054, 0.79], ["Nb", 0.5318, 0.3587, 0.9397], ["O", 0.6928, 0.4051, 0.8297], ["O", 0.6522, 0.4837, 0.9096], ["Nb", 0.927, 0.2868, 0.8098], ["O", 0.3913, 0.2008, 0.8425], ["O", 0.3552, 0.9532, 0.9113], ["Lu", 0.4465, 0.8523, 0.8466], ["O", 0.986, 0.9939, 0.6551], ["O", 0.349, 0.6696, 0.6566], ["Lu", 0.1464, 0.5639, 0.8713], ["Lu", 0.7184, 0.4956, 0.687], ["O", 0.8485, 0.6874, 0.6547], ["O", 0.2829, 0.6336, 0.8287], ["Lu", 0.0255, 0.3563, 0.9311], ["O", 0.703, 0.5594, 0.7735], ["O", 0.6643, 0.334, 0.9635], ["O", 0.6573, 0.8235, 0.6564], ["O", 0.0224, 0.474, 0.7327], ["Nb", 0.8073, 0.8931, 0.825], ["O", 0.6726, 0.3449, 0.6541], ["O", 0.039, 0.9715, 0.8245], ["O", 0.636, 0.6469, 0.7096], ["O", 0.8596, 0.1188, 0.8323], ["O", 0.4989, 0.3578, 0.7071], ["O", 0.8315, 0.1594, 0.9631], ["O", 0.2215, 0.6991, 0.7079], ["O", 0.8197, 0.1491, 0.6547], ["Nb", 0.438, 0.8449, 0.9288], ["Nb", 0.3455, 0.0661, 0.8787], ["O", 0.2187, 0.8628, 0.8531], ["O", 0.3821, 0.5096, 0.7775], ["O", 0.1914, 0.3437, 0.656], ["Lu", 0.0047, 0.8411, 0.866], ["O", 0.8182, 0.7013, 0.8316], ["O", 0.4598, 0.0639, 0.7214], ["O", 0.9632, 0.9902, 0.9622], ["Lu", 0.0863, 0.7055, 0.7403], ["Lu", 0.9823, 0.0664, 0.7542], ["O", 0.9258, 0.1339, 0.9096], ["O", 0.1521, 0.8452, 0.6549], ["O", 0.4973, 0.9857, 0.9625], ["O", 0.6113, 0.8162, 0.8288], ["O", 0.4421, 0.2158, 0.7711], ["Nb", 0.8142, 0.0016, 0.9393], ["O", 0.9101, 0.9512, 0.7091], ["O", 0.5207, 0.0707, 0.8595], ["O", 0.8205, 0.9269, 0.7824], ["Nb", 0.3173, 0.4866, 0.8169], ["O", 0.8685, 0.4202, 0.7827], ["O", 0.283, 0.8996, 0.7579], ["Nb", 0.9868, 0.6696, 0.9388], ["O", 0.3626, 0.1937, 0.9616], ["O", 0.9714, 0.4368, 0.8364], ["Lu", 0.0459, 0.1634, 0.8667], ["O", 0.4339, 0.9514, 0.8036], ["O", 0.5054, 0.4925, 0.9629], ["Lu", 0.3462, 0.8979, 0.6868], ["O", 0.3586, 0.7274, 0.8921], ["O", 0.863, 0.9306, 0.8671], ["O", 0.2315, 0.1994, 0.7173], ["O", 0.1606, 0.0551, 0.8822], ["O", 0.4998, 0.9958, 0.6539], ["Nb", 0.9993, 0.8488, 0.6834], ["O", 0.6707, 0.839, 0.9645], ["O", 0.0188, 0.5537, 0.9088], ["O", 0.3324, 0.185, 0.6551]]}, "definitions": "The barrier for holes is the channel's valence edge less the insulator's, and that for electrons is the insulator's conduction edge less the channel's. By our own rule, the glass's valence edge passes over one filled level for every 20 anions, which in oxides usually puts it 0.2 to 0.7 eV under the highest, and with nitrogen can put it further. Its conduction edge passes over up to as many empty levels that are spread over fewer than ten atoms.", "run_times": ["r²SCAN and HSE06 on the channel's crystal (8 atoms): 8 s on 16 vCPUs (Intel Xeon).", "melt, quench and vibrations of the glass with PET-MAD, 6 runs (102 atoms): 2,126 to 3,029 s each on 4 vCPUs (AMD EPYC).", "r²SCAN relaxation of the glass in the DFT code, 6 runs (102 atoms): 241 to 834 s each on 16 vCPUs (AMD EPYC, Intel Xeon).", "levels of the glass in the DFT code, once with HSE06 and twice with dielectric-dependent PBE0, 6 runs (102 atoms): 378 to 682 s each on 16 vCPUs (AMD EPYC, Intel Xeon).", "melt and quench of the insulator on the channel with PET-MAD, 10 runs (270 atoms): 638 to 2,855 s each on 16 vCPUs (AMD EPYC, Intel Xeon).", "r²SCAN relaxation of the stack in the DFT code, 10 runs (366 atoms): 293 to 807 s each on 16 vCPUs (AMD EPYC, Intel Xeon)."]}